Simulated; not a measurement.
{"formula": "AgMgCrF6", "space_group": "P-31c", "property": "lattice thermal conductivity", "of": {"temperature_K": 600}, "method": {"name": "the phonons' Boltzmann equation with three-phonon, four-phonon and isotope scattering but none by spins, and wave-like tunnelling between branches, on forces from r²SCAN+U", "program": "The DFT code, phono3py 4.13 and FourPhonon 1.3, with our own scripts for the force constants", "known_error": "In our test of r²SCAN near 300 K on 7 crystals with such strongly damped phonons, it was typically a factor of 1.4 from the measured value, and mostly too low. None of those was a metal or a magnet, or held hydrogen."}, "notes": ["The crystal is taken as perfectly ordered, and any mixing of its elements on one kind of site, as in a solid solution, would usually lower the conductivity, and greatly if their masses differ widely.", "The conductivity is a mean over directions, for the perfect lattice as it is at 0 K, whether or not that survives to this temperature.", "The force constants were fitted to the forces in 78 randomly displaced supercells, with Born charges found by perturbation theory with PBEsol+U, on the crystal as relaxed in that, with a U of 2.8 eV on Cr.", "The forces are those of the ferromagnetic state that was calculated, at 0 K. Heat that the spins carry is left out, and so is their scattering of phonons. That scattering would lower the lattice's part, above all where the spins are disordered. In our test at 300 K, MnF₂, MnO and MnTe, and NiO and Fe₂O₃ with a U, came out at 0.7 to 1.4 times their measured conductivities, but Cr₂O₃ at 3.4 times.", "The strongest bonds set the cubic forces' share, which says little of a loosely held atom.", "The carriers' medians are weighted by the heat that each mode carries, and that of the free path needn't be the product of the other two. These medians follow whichever modes still carry the heat, so more scattering can raise them.", "The carriers' speed along a direction is only its part that way, and the figures that name no direction are of the mean.", "Branches are counted from the lowest at each wavevector.", "The phonons' mesh has 405 wavevectors, and a listed mode's share of the heat is that of all its equivalent wavevectors together. The modes nearest Γ also stand for the longer waves that the mesh misses, so their shares, and those of the lowest frequencies, depend on the mesh. The four-phonon rates are sampled at random, so the lifetime and share of a mode that is scattered mostly that way can be far off.", "Tunnelling between branches is in the conductivity, and is left out of the shares of the heat and of the medians.", "The heat capacity and the diffusivity too are the vibrations' alone.", "Wavevectors q are in the reciprocal axes of the conventional cell.", "The remaining notes are on the crystal's structure and ground state.", "In our tests on five chlorides and bromides, the gap in r²SCAN with a U was up to 1.5 eV too narrow. We have tested no fluoride, whose gap may be several eV too narrow.", "r²SCAN+U can choose the wrong magnetic order, or give one to a crystal that really has none."], "caution": "Some of these results are doubtful; see the notes after them.", "structure": {"cell": {"a": 5.214, "c": 10.305}, "sites": [["Ag", "2b", 0, 0, 0], ["Mg", "2c", "1/3", "2/3", 0.25], ["Cr", "2d", "2/3", "1/3", 0.25], ["F", "12i", 0.0106, 0.3743, 0.6487]], "relaxed_in": "r²SCAN+U (U = 1 eV on Cr)", "starting_structure": "a calculated one from the Alexandria database"}, "values": {"conductivity_W_per_m_K": 1.3, "conductivity_by_axis_W_per_m_K": {"a": 1.6, "b": 1.6, "c": 0.7}, "isotopically_pure_conductivity_W_per_m_K": 1.3, "conductivity_in_100_nm_grains_W_per_m_K": 1.2, "conductivity_by_axis_within_one_100_nm_grain_W_per_m_K": {"a": 1.5, "b": 1.5, "c": 0.66}, "frequency_below_which_heat_is_carried_in_100_nm_grains_cm-1": {"50%": 59, "90%": 300}, "percent_of_heat_by_the_lowest_three_branches_in_100_nm_grains": 48, "lattice_thermal_diffusivity_mm2_per_s": 0.44, "isochoric_heat_capacity_MJ_per_m3_K": 2.92, "heat_carriers": {"median_free_path_nm": 2.8, "median_speed_km_per_s": 1.9, "median_lifetime_ps": 1.6, "percent_of_heat_capacity_that_carries_half_the_heat": 2.2}, "heat_carriers_along_the_best_direction": {"median_speed_km_per_s": 1.6, "median_lifetime_ps": 1.5, "percent_of_heat_capacity_that_carries_half_the_heat": 1.6}, "heat_carriers_along_the_worst_direction": {"median_speed_km_per_s": 1.4, "median_lifetime_ps": 2.1, "percent_of_heat_capacity_that_carries_half_the_heat": 0.69}, "frequency_below_which_heat_is_carried_cm-1": {"50%": 57, "90%": 296}, "percent_of_heat_by_frequency_cm-1": {"0 to 100": 70, "100 to 200": 12, "200 to 300": 9, "300 to 400": 1, "400 to 500": 1, "500 to 600": 7}, "percent_of_heat_by_branch": {"1": 13, "2": 19, "3": 18, "4": 8, "5": 5, "6": 4, "7 to 54": 32}, "modes_that_carry_the_most_heat": [{"branch": 3, "at": "q = (1/9, 0, 0)", "equivalent_wavevectors": 6, "frequency_cm-1": 42, "speed_km_per_s": 4.8, "lifetime_ps": 4.9, "percent_of_heat": 6.7}, {"branch": 3, "at": "q = (1/9, 0, 1/5)", "equivalent_wavevectors": 12, "frequency_cm-1": 47, "speed_km_per_s": 4.4, "lifetime_ps": 2.5, "percent_of_heat": 4.7}, {"branch": 2, "at": "q = (1/9, 0, 1/5)", "equivalent_wavevectors": 12, "frequency_cm-1": 24, "speed_km_per_s": 2.4, "lifetime_ps": 7.4, "percent_of_heat": 4.3}, {"branch": 2, "at": "q = (1/9, 0, 0)", "equivalent_wavevectors": 6, "frequency_cm-1": 22, "speed_km_per_s": 2.6, "lifetime_ps": 7.7, "percent_of_heat": 3.1}, {"branch": 1, "at": "q = (1/9, 0, 1/5)", "equivalent_wavevectors": 12, "frequency_cm-1": 21, "speed_km_per_s": 1.9, "lifetime_ps": 7.5, "percent_of_heat": 2.8}, {"branch": 3, "at": "q = (0, 0, 1/5)", "equivalent_wavevectors": 2, "frequency_cm-1": 23, "speed_km_per_s": 3.5, "lifetime_ps": 10, "percent_of_heat": 2.0}, {"branch": 5, "at": "q = (1/9, 0, 2/5)", "equivalent_wavevectors": 12, "frequency_cm-1": 58, "speed_km_per_s": 3.6, "lifetime_ps": 1.9, "percent_of_heat": 1.9}, {"branch": 1, "at": "q = (1/9, 0, 2/5)", "equivalent_wavevectors": 12, "frequency_cm-1": 30, "speed_km_per_s": 1.8, "lifetime_ps": 6.6, "percent_of_heat": 1.6}], "heat_capacity_weighted_anharmonic_linewidth_percent_of_frequency": 6.8, "that_linewidth_without_four_phonon_scattering_percent": 4.4, "cubic_forces_at_classical_thermal_displacements_percent_of_harmonic": 27, "four_phonon_percent_of_heat_carrying_phonons_scattering": 26, "tunnelling_percent_of_conductivity": 36}, "ground_state": {"method": "r²SCAN+U", "program": "dft", "energy_above_hull_meV_per_atom": 32, "magnetic_order": "ferromagnetic", "kind_of_order_is_decided_in_this_method": false}, "notes_on_the_results": {"notes": ["The conductivity would be 26% higher without four-phonon scattering, and unchanged in the relaxation-time approximation.", "Our own correction for the longest sound waves, which phono3py's mesh samples poorly, gives 7% of the conductivity.", "The grains' walls are taken to scatter every phonon. The conductivity in grains includes 0.46 W/(m K) of tunnelling, which was calculated again with the walls' scattering added to the modes' widths. The values by axis within one grain include tunnelling.", "Tunnelling isn't calculated again for the mean values without four-phonon scattering and with one isotope of each element, but is held at 0.46 W/(m K).", "By the fitted force constants, the lowest optical mode at Γ is 54 cm⁻¹, moving the atoms mostly perpendicular to c, with 61% of its kinetic energy on F, 27% on Cr and 12% on Mg; and the lowest mode of the waves that double the cell, at A, is 32 cm⁻¹, moving the atoms mostly perpendicular to c, with 41% of its kinetic energy on F, 32% on Ag and 18% on Cr. Under 40 cm⁻¹ the fit can be off by tens of cm⁻¹, and can hide a weak instability. A mode can be low because its atoms are heavy, so these shares needn't show which atom is held most loosely.", "At 600 K its phonons are strongly damped. Heat then also shifts their frequencies, which is left out, and can change the value by a third or more.", "A separate calculation of its harmonic spectrum, by frozen waves, found no imaginary mode at its own wavevectors.", "The remaining notes are on the crystal's structure and ground state.", "The magnetic order is undecided, since the lowest states are too close to rank with confidence.", "The gap depends on the order: in r²SCAN+U and on the same k-points, another state, with opposed spins and no net moment, has a gap that is 0.12 eV wider."]}, "run_times": {"this_property": ["Drawing of randomly displaced supercells: 2 s on 4 vCPUs (AMD EPYC).", "r²SCAN+U single point, 82 runs (spin-polarised): from 13 s (54 atoms, 6 k-points) to 49 s (90 atoms, 2×2×2 k-mesh) on 16 vCPUs (AMD EPYC), summing to 33 min.", "PBEsol+U single point, 2 runs (18 atoms, spin-polarised): 10 s (48 k-points) and 23 s (196 k-points) on 4 vCPUs (AMD EPYC).", "PBEsol+U relaxation (18 atoms, 48 k-points, spin-polarised, 4 steps): 14 s on 4 vCPUs (AMD EPYC).", "PBEsol+U single point with band energies, 3 runs (18 atoms, 196 k-points, spin-polarised): from 11 s (bands at 12 k-points) to 13 s (bands at 37 k-points) on 16 vCPUs (AMD EPYC), summing to 36 s.", "PBEsol+U DFPT permittivity and Born charges with their ground state (18 atoms, 75 k-points, further k-points of its own for the field's response, spin-polarised): 29 s on 16 vCPUs (AMD EPYC).", "phono3py and FourPhonon, phonon Boltzmann transport with three-phonon scattering and randomly sampled four-phonon processes, after a fit of force constants to given forces (18 atoms, 405 three-phonon q-points): 5.1 min on 16 vCPUs (AMD EPYC).", "Together these used 10 vCPU-hours."]}}